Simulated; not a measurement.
{"formula": "MoMnIr6", "space_group": "P4/mmm", "property": "magnetocrystalline anisotropy and orbital moments", "method": {"name": "r²SCAN with spin–orbit coupling, in the projected form, by second variation, summed by tetrahedra", "program": "dft", "known_error": "On 20 ferromagnetic metals in our tests, given their measured structures and orders, it had the measured easy direction for 16 and the anisotropy constant within a factor of two for 10, but another order can reverse its sign. r²SCAN has no unique form for spins that can tilt. On 60 random magnets with small cells, in the DFT code but with smearing, older PAW data and coarser k-meshes, the spin–orbit part in its multicollinear form, which we trust less, differed from the projected form's by a median of 21%, and had the other sign for 6. In the projected form, second variation came within 10% of self-consistent runs for 56 of the 58 of those that had both."}, "notes": ["The anisotropy is for 0 K, and includes the dipolar energy. We haven't tested the orbital moments against measurements.", "An element's sites are numbered as they come in the structure.", "The remaining notes are on the crystal's structure and ground state.", "r²SCAN can give a metal moments that are too large, or that the real one lacks, and can choose the wrong order."], "caution": "Some of these results are doubtful; see the notes after them.", "structure": {"cell": {"a": 5.439, "c": 3.845}, "sites": [["Mo", "1a", 0, 0, 0], ["Mn", "1c", 0.5, 0.5, 0], ["Ir", "2f", 0, 0.5, 0], ["Ir", "4k", 0.2479, 0.2479, 0.5]], "relaxed_in": "r²SCAN", "starting_structure": "a calculated one from the Alexandria database"}, "values": {"anisotropy_constant_MJ_per_m3": 0.27, "anisotropy_energy_meV_per_magnetic_atom": 0.19, "easy_axis": "c", "direction_is_clear_of_the_k_point_error": false, "spin_magnetisation_T": 0.36, "orbital_moments_μB": {"spins along c": {"Mo": 0.014, "Mn": 0.096, "Ir1": 0.059, "Ir2": 0.029}, "spins along [110]": {"Mo": -0.005, "Mn": 0.061, "Ir1": 0.039, "Ir2": 0.031}}}, "ground_state": {"method": "r²SCAN", "program": "dft", "energy_above_hull_meV_per_atom": 0, "magnetic_order": "ferromagnetic"}, "notes_on_the_results": {"notes": ["Spin–orbit coupling is added to the collinear state by second variation. In r²SCAN the spin moments within atomic spheres are Mo 0.18, Mn 3.69, Ir1 −0.09, Ir2 −0.03 μB.", "The easy axis comes out as c. Spins at right angles to it, along [110], cost 0.190 meV per magnetic atom more, so K = 0.267 MJ/m³, to within about 0.146 from the k-points and how they are summed. Within the plane, [110] is easier than a by 0.171 meV per magnetic atom. K is too near its error, so which direction is easier isn't settled.", "In meV per magnetic atom, the energy along [110] less that along c is made of +0.342 from spin–orbit coupling in second variation with smearing, −0.176 from removing the smearing and +0.024 from the dipolar fields between the atoms (without a sample's shape). Half the change in each element's spin–orbit energy is Mo −0.043, Mn −0.330, Ir +0.469. That splits what two elements cause together equally between them, and would add up to the first part if second order were exact. Here the shares add up to +0.096, which is far from it, so they are at best a rough guide to which element causes the anisotropy.", "Orbital moments are means over a site's atoms, projected on orthogonalised (Löwdin) atomic orbitals, in second variation, and positive where parallel to the atom's spin.", "The anisotropy field 2|K|/M would be 1.87 T and the hardness 1.61, but no field, magnetic hardness or energy product is given as a value, since K's sign isn't settled.", "The elements' parts nearly cancel, so second variation may be far off a self-consistent result.", "The dipolar part is summed over the spin density of the run without spin–orbit coupling. It leaves out each atom's field on itself, taking an atom to be all the points that lie nearest to it. With touching spheres as the atoms, it would be +0.023 meV per magnetic atom, in place of +0.024.", "In its projected form, r²SCAN sees the spin density only along the direction that is being tested, so a tilt of the spins away from that direction has no exchange field.", "By the DFT code's own check, second variation's spin–orbit part may be off even in sign, through terms of higher order in the coupling or too coarse a k-mesh.", "The finest k-mesh has 11,664 points. The directions' energies are summed on it by tetrahedra, which have no smearing but converge more slowly with the k-mesh. The density, the spin and orbital moments and the elements' shares have a Gaussian smearing of 0.1 eV. The PAW data and the cutoff, of 627 eV, are the defaults of the DFT code."]}, "run_times": {"this_property": ["r²SCAN single point (8 atoms, 432 k-points, spin-polarised): 48 s on 4 vCPUs (Intel Xeon).", "NumPy and SciPy, dipolar sum over the spin density: 8 s on 4 vCPUs (Intel Xeon).", "r²SCAN single point with force-theorem magnetic anisotropy, continued from the converged state, 2 runs (8 atoms, 432 k-points, spin-polarised): 7.5 min (3,456-point k-mesh for the non-self-consistent bands) and 14 min (11,664-point k-mesh for the non-self-consistent bands) on 4 vCPUs (Intel Xeon).", "Together these used 90 vCPU-minutes."]}}